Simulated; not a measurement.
{"formula": "WO3", "space_group": "Pbcn", "property": "core-level shift in X-ray photoemission", "of": {"line": "O 1s", "reference": "IrO₂, in space group 136"}, "method": {"name": "r²SCAN without spin–orbit coupling, with a core electron taken out of one atom in a supercell of 64 atoms, and the valence electrons relaxed (ΔSCF). Our own script subtracts the reference crystal's result", "program": "VASP 6.6.1, with our DFT code and pydefect 0.10.1 for a charged supercell's images", "known_error": "In our tests on 16 lines of oxides with a gap, 11 shifts were 0.4 to 1.5 eV above the measured ones, by 1.1 on average, and the others, which were Ti's and those of the narrow-gap Bi₂O₂Se, were up to 0.8 below them."}, "notes": ["The hole leaves the supercell charged. The screening part includes a correction of +0.41 eV for its periodic images, with the electrons' permittivity of 4.6 to 6.1 that our DFT code gives in r²SCAN.", "Counted from the valence band's top, as the known error's measurements of such crystals are too, a shift tells as much of that top as of the atom's charge. Counted from the Fermi level, as most spectra are, the line would lie higher by up to that top's real distance from the conduction band. The top is r²SCAN's, whose error differs between kinds of state, so a small shift between two crystals with unlike tops may be the functional's.", "The sites of O are numbered as the structure lists them, and a value without a site is the mean over its atoms.", "A positive shift is a higher binding energy than the reference's. The initial-state part is from the level's depth in the ground state, and the screening part is positive where the hole is screened less well than in the reference. Satellites, vibrations and surfaces are left out.", "The level's depth is from the crystal's own cell, and the screening part from two runs of the supercell with the same settings, with the hole and without. There the hole's atom is a species of its own, and the others may have softer PAW files.", "The reference was calculated at its measured structure.", "The remaining notes are on the crystal's structure and ground state.", "A measured crystal that otherwise matches it is reported with a distortion to a lower symmetry, which the calculated one lacks.", "The gap in r²SCAN is typically 20 to 30% too narrow, by our tests."], "values": {"binding_energy_from_the_valence_band_top_eV": 528.18, "binding_energy_shift_eV": -1.82, "initial_state_part_eV": -2.98, "screening_part_eV": 1.16, "binding_energy_from_the_valence_band_top_by_site_eV": {"O1": 528.09, "O2": 528.2, "O3": 528.26}, "binding_energy_shift_by_site_eV": {"O1": -1.91, "O2": -1.8, "O3": -1.74}, "initial_state_part_by_site_eV": {"O1": -3.12, "O2": -2.95, "O3": -2.86}, "screening_part_by_site_eV": {"O1": 1.2, "O2": 1.15, "O3": 1.12}, "counted_from": "the valence band's top", "reference_counted_from": "the Fermi level"}, "structure": {"cell": {"a": 7.338, "b": 7.769, "c": 7.58}, "sites": [["W", "8d", 0.2482, 0.2181, 0.0279], ["O", "8d", 0.0004, 0.2206, 0.9655], ["O", "8d", 0.2144, 0.2424, 0.2594], ["O", "8d", 0.2181, 0.4948, 0.0122]], "relaxed_in": "r²SCAN", "starting_structure": "a calculated one from the Materials Project"}, "ground_state": {"method": "r²SCAN", "program": "our DFT code", "energy_above_hull_meV_per_atom": 0, "magnetic_order": "none"}, "run_times": {"this_property": ["Our DFT code, r²SCAN DFPT permittivity and Born charges with their ground state (32 atoms, 54 k-points, further k-points of its own for the field's response): 1.9 min on 16 vCPUs (AMD EPYC).", "pydefect, image-charge correction: 2 s on 4 vCPUs (Intel Xeon).", "Its runs, timed or not, include those on its reference."]}}